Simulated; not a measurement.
{"formula": "Tb3Ir4Ge13", "space_group": "Pm-3n", "property": "orbital make-up of the electronic states", "method": {"name": "r²SCAN, with Löwdin's projections of the states", "program": "our DFT code", "known_error": "In our tests on 61 crystals, our DFT code and VASP agreed within 0.05 eV on a centre and 1 point on a share nine times in ten, but another choice of orbitals often changes a share by 10 to 60% of itself, and typically moves a centre by 0.1 eV, or by 0.3 for an early metal's d and 0.7 for a metal's p."}, "notes": ["Our DFT code projects the states on free atoms' orbitals, made orthogonal by Löwdin's method, and our own script averages over energy, so counts and shares are approximate.", "A shell's centre is the mean energy of the middle 80% of its filled states, over all its element's atoms, and its marks are the means around their 10% and 90% points. Its count includes its share of the bonds, so a formally empty shell has one too.", "Energies are from the Fermi level, and states are counted down to −12 eV, or −17 for Tb 5d, Ge 4s and Ge 4p. A shell may have gaps between its marks, so its centre is a mean and needn't be a level. Weight in a distant band can pull a mark far out, and the centre too.", "Densities of states are of both spins, and are converged to about 5%, except beside narrow peaks and in dips. Those at the Fermi level are averaged over about 0.1 eV, so beside a steep edge they take in its tail.", "The rest of the states lies in shells that aren't named, such as most elements' outer s, or in no orbital, as between the atoms. Most metals' empty p shells aren't projected on, so their neighbours' counts and shares take in part of that weight.", "The d shell of Tb is wide enough to take in part of the neighbours' states, so its weight in the filled states and at the Fermi level can be too high.", "These states are calculated without spin–orbit coupling, which would split Ir 5d.", "The remaining notes are on the crystal's structure and ground state.", "Tb is calculated as trivalent, with its 4f electrons held in the core, so their moment and levels are left out. Its PAW file is pslibrary's, regenerated with an added f projector that was set by agreement with VASP.", "The ground state's values with spin–orbit coupling are our DFT code's without it, plus the changes that VASP finds in r²SCAN, since our DFT code can't add it with our PAW files that hold 4f electrons in the core."], "values": {"filled_shells": {"Tb 5d": {"electrons_per_atom": 2.2, "centre_eV": -3.67, "lower_mark_eV": -9.3, "upper_mark_eV": -0.8}, "Ir 5d": {"electrons_per_atom": 8.0, "centre_eV": -3.73, "lower_mark_eV": -6.2, "upper_mark_eV": -1.7}, "Ge 4s": {"electrons_per_atom": 1.5, "centre_eV": -8.71, "lower_mark_eV": -11.5, "upper_mark_eV": -3.1}, "Ge 4p": {"electrons_per_atom": 2.6, "centre_eV": -3.75, "lower_mark_eV": -8.5, "upper_mark_eV": -0.9}}, "states_at_the_fermi_level_per_eV_per_atom": 0.34, "mean_states_per_eV_per_atom_in_ranges_from_the_fermi_level": {"−1.5 to 0 eV": 0.38, "−0.3 to 0 eV": 0.33, "0 to 0.3 eV": 0.24, "0 to 1.5 eV": 0.29}, "shares_at_the_fermi_level_percent": {"Ge 4p": 55, "Tb 5d": 15, "Ir 5d": 14, "Ge 4s": 9, "the rest": 7}, "states_at_the_fermi_level_per_eV_per_atom_of_its_element": {"Tb 5d": 0.34, "Ir 5d": 0.24, "Ge 4s": 0.048, "Ge 4p": 0.29}}, "structure": {"cell": {"a": 8.989}, "sites": [["Tb", "6c", 0.25, 0, 0.5], ["Ir", "8e", 0.25, 0.25, 0.25], ["Ge", "2a", 0, 0, 0], ["Ge", "24k", 0, 0.1445, 0.3057]], "relaxed_in": "r²SCAN", "starting_structure": "a calculated one from the Materials Project"}, "ground_state": {"method": "r²SCAN", "program": "our DFT code", "energy_above_hull_meV_per_atom": 59, "magnetic_order_without_4f_moments": "none"}, "notes_on_the_results": {"notes": ["Within 1.5 eV of the Fermi level the density of states, per eV and atom and averaged over about 0.1 eV, is highest (0.69) at the lower end of that range. Within 1.5 eV of the Fermi level it is lowest (0.16) at +0.25 eV."]}, "run_times": {"this_property": ["Our DFT code, r²SCAN single point with density of states (40 atoms, 4×4×4 k-mesh, 8×8×8 k-mesh for the density of states): 1.9 min on 16 vCPUs (Intel Xeon)."]}}